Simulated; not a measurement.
{"formula": "LaCrO4", "space_group": "P2_1/c", "property": "electronic permittivity and Born charges", "method": {"name": "HSE06 perturbation theory, with the ions held, on the structure from r²SCAN+U (U = 1 eV on Cr), in its magnetic order", "program": "dft", "known_error": "In our tests of HSE06 on 15 magnetic insulators, beside four in which it gave no value or didn't finish, the electronic permittivity was typically 6% from the measured one, and no crystal's mean error was much over 10%, except in two compounds of Eu, whose values were 20 and 51% too high."}, "notes": ["The indices and the reflectance, at normal incidence, hold well below the gap and above the vibrations, and the polarisability is by Clausius and Mossotti's relation. A single permittivity is a mean over directions, and the single index and the reflectance follow from the mean electronic permittivity. The principal indices are listed lowest first, and the birefringence is their spread.", "Tensors have x along a and y in the plane of a and b, and a Born tensor is that of the atom at its site's listed position, with a row for each direction of the field. An element's sites are numbered in the structure's order.", "The structure's stability wasn't tested in HSE06.", "The remaining notes are on the crystal's structure and ground state.", "r²SCAN+U can choose the wrong magnetic order, or give one to a crystal that really has none."], "caution": "Some of these results are doubtful; see the notes after them.", "values": {"electronic_permittivity": 4.24, "refractive_index": 2.06, "principal_refractive_indices": [2.012, 2.013, 2.148], "birefringence": 0.136, "reflectance_below_the_gap": 0.12, "electronic_polarisability_Å3_per_formula_unit": 10.2, "electronic_permittivity_tensor": [[4.61, 0, 0.02], [0, 4.05, 0], [0.02, 0, 4.05]], "born_charges_e": [{"site": "La", "mean": 4.6, "tensor": [[4.84, 0.75, 0], [-0.04, 4.58, -0.11], [-0.02, -0.32, 4.39]]}, {"site": "Cr", "mean": 4.03, "tensor": [[4.52, -0.18, 0.02], [-0.05, 3.9, 0.38], [0.06, 0.25, 3.67]]}, {"site": "O1", "mean": -2.21, "tensor": [[-2.03, -1.05, -0.45], [-1.09, -2.72, -0.36], [-0.37, -0.16, -1.88]]}, {"site": "O2", "mean": -2.22, "tensor": [[-2.58, 0.79, 0.26], [0.99, -3.04, -0.28], [0.15, -0.45, -1.04]]}, {"site": "O3", "mean": -2.07, "tensor": [[-2.28, 0.53, 0.97], [0.38, -1.54, -0.85], [0.98, -0.68, -2.39]]}, {"site": "O4", "mean": -2.14, "tensor": [[-2.48, 0.26, -0.8], [0.41, -1.18, 0.78], [-0.81, 0.7, -2.75]]}]}, "structure": {"cell": {"a": 6.687, "b": 7.224, "c": 8.348, "beta": 125.25}, "sites": [["La", "4e", 0.1793, 0.1566, 0.2819], ["Cr", "4e", 0.3101, 0.6659, 0.1962], ["O", "4e", 0.1005, 0.661, 0.6081], ["O", "4e", 0.181, 0.0004, 0.7543], ["O", "4e", 0.342, 0.6146, 0.0143], ["O", "4e", 0.3949, 0.2104, 0.1212]], "relaxed_in": "r²SCAN+U (U = 1 eV on Cr)", "starting_structure": "a calculated one from the Materials Project"}, "ground_state": {"method": "r²SCAN+U", "program": "dft", "energy_above_hull_meV_per_atom": 0, "magnetic_order": "ferromagnetic", "kind_of_order_is_decided_in_this_method": false}, "notes_on_the_results": {"notes": ["Where the gap without exact exchange is narrow or closed, as it is here, HSE06's electronic permittivity can be far off.", "The remaining notes are on the crystal's structure and ground state.", "The magnetic order is undecided, since the lowest states are too close to rank with confidence.", "In our tests on oxides of tetravalent or pentavalent Cr, so narrow a gap in r²SCAN with a U was typically a quarter of HSE06's. So it may be several times too narrow, though the only one that we could set against measurement was too wide."]}, "run_times": {"this_property": ["HSE06 single point (24 atoms, 24 k-points, spin-polarised): 6.2 min on 16 vCPUs (AMD EPYC).", "HSE06 DFPT permittivity and Born charges with their ground state (24 atoms, 24 k-points, further k-points of its own for the field's response, spin-polarised): 14 min on 32 vCPUs (Intel Xeon).", "Together these used 8.9 vCPU-hours."]}}